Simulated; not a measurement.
{"formula": "SrCaYBiO6", "space_group": "P-4n2", "property": "band gap", "method": {"name": "HSE06, without phonons or spin–orbit coupling, but for the values that name the coupling", "program": "dft", "known_error": "In our tests on 150 semiconductors to which it gave 1 to 4 eV, HSE06 missed the measured gap by 0.3 eV on average, and was up to about 1 eV too narrow in ionic ones."}, "notes": ["The change that spin–orbit coupling makes to the gap is from HSE06 made self-consistent with it.", "In our tests on 16 gaps under 4 eV, HSE06 with the coupling was 0.2 eV narrower than measured on average, and it can be 1 eV narrower in an ionic crystal."], "values": {"band_gap_eV": 3.82, "gap_type": "indirect", "valence_top_at": "Γ", "conduction_bottom_at": "M", "least_direct_gap_eV": 3.96, "least_direct_gap_at": "Γ", "band_gap_with_spin_orbit_eV": 3.87, "least_direct_gap_with_spin_orbit_eV": 4.0}, "structure": {"cell": {"a": 5.843, "c": 8.511}, "sites": [["Sr", "2c", 0, 0.5, 0.25], ["Ca", "2d", 0, 0.5, 0.75], ["Y", "2a", 0, 0, 0], ["Bi", "2b", 0, 0, 0.5], ["O", "4e", 0, 0, 0.256], ["O", "8i", 0.1659, 0.3162, 0.5116]], "relaxed_in": "r²SCAN", "starting_structure": "a calculated one from the Materials Project"}, "ground_state": {"method": "r²SCAN", "program": "dft", "energy_above_hull_meV_per_atom": 70, "band_gap_eV": 2.77, "band_gap_with_spin_orbit_eV": 2.8, "magnetic_order": "none"}, "notes_on_the_results": {"notes": ["The remaining notes are on the crystal's structure and ground state.", "Another structure of this formula, one from the Materials Project in space group P-1, lies 67 meV per atom below the crystal."]}, "run_times": {"this_property": ["HSE06 single point (20 atoms, 32 k-points): 22 s on 16 vCPUs (Intel Xeon).", "HSE06 single point with band energies (20 atoms, 18 k-points, bands at 1 k-point): 16 s on 16 vCPUs (AMD EPYC).", "HSE06+SOC single point with band energies (20 atoms, 18 k-points, bands at 1 k-point): 2.6 min on 32 vCPUs (Intel Xeon).", "Together these used 94 vCPU-minutes."]}}